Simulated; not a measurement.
{"formula": "CoNiB2", "space_group": "Amm2", "property": "electric field gradients and quadrupole couplings", "method": {"name": "r²SCAN", "program": "our DFT code", "known_error": "In our tests on 74 crystals, none a known magnet or with a U, 83 quadrupole couplings lay typically 10% from the measured ones, but small ones can be far off, and in four salts with nearly degenerate d orbitals Fe's Mössbauer splittings were mostly 1.6 to 3 times too large."}, "notes": ["The gradients are for atoms at rest. Vzz is the tensor's principal value of largest size. A coupling is the size of eQVzz/h, for the isotope's tabulated quadrupole moment Q (Stone, IAEA, INDC(NDS)-0833, 2021). A site's number counts its element's sites in the structure's order.", "The gradient at Ni is less sure than the known error says. In our repeats of gradients over 0.3 × 10²¹ V/m² that passed our other checks, our DFT code's and VASP's sizes differed by over a quarter at 17 of 48 sites of Ni and 12 of 44 of Ir, against 4% of all others.", "The gradients are those of the magnetic state, whose order, uneven filling of the orbitals or slight distortion can give a site a gradient or an asymmetry that the structure's symmetry forbids. Where it makes a site's atoms differ, the largest is given. An NQR line leaves out the hyperfine field of that order, which would split it.", "The remaining notes are on the crystal's structure and ground state.", "r²SCAN puts the magnetic metals Cr, Fe and Co too low in energy beside many of their compounds, so one that has been made can seem unstable, most of all where that element is among its competing phases.", "r²SCAN can give a metal moments that are too large, or that the real one lacks, and can choose the wrong order."], "caution": "Some of these results are doubtful; see the notes after them.", "structure": {"cell": {"a": 2.976, "b": 2.909, "c": 7.207}, "sites": [["Co", "2a", 0, 0, 0], ["Ni", "2b", 0.5, 0, 0.2866], ["B", "2a", 0, 0, 0.7109], ["B", "2b", 0.5, 0, 0.5708]], "relaxed_in": "r²SCAN", "starting_structure": "a calculated one from the Open Quantum Materials Database"}, "values": {"sites": {"Co": {"Vzz_1e21_V_per_m2": -1.59, "asymmetry": 0.89, "isotope": "59Co", "quadrupole_coupling_size_MHz": 16.2, "highest_NQR_line_MHz": 3.17}, "Ni": {"Vzz_1e21_V_per_m2": 2.62, "asymmetry": 0.16, "isotope": "61Ni", "quadrupole_coupling_size_MHz": 10.3, "highest_NQR_line_MHz": 5.15}, "B1": {"Vzz_1e21_V_per_m2": 0.29, "asymmetry": 0.85, "Vzz_axis": "along b", "isotope": "11B", "quadrupole_coupling_size_MHz": 0.286, "highest_NQR_line_MHz": 0.159}, "B2": {"Vzz_1e21_V_per_m2": -0.28, "asymmetry": 0.55, "Vzz_axis": "along a", "isotope": "11B", "quadrupole_coupling_size_MHz": 0.279, "highest_NQR_line_MHz": 0.146}}}, "ground_state": {"method": "r²SCAN", "program": "our DFT code", "energy_above_hull_meV_per_atom": 18, "magnetic_order": "antiferromagnetic"}, "notes_on_the_results": {"notes": ["By Löwdin's projections, B1's p orbital along the axis of Vzz holds 0.92 electrons, and the two across it 0.92 each on average; B2's p orbital along the axis of Vzz holds 0.90 electrons, and the two across it 0.94 each on average. These counts move charge from anions to cations, so they compare only between sites with like neighbours, and to about 0.03 electron. In our tests an imbalance of under 0.2 electron followed the gradient poorly.", "At Co and Ni, a coarser mesh of k-points may change the gradient by up to a quarter, or by 0.04 × 10²¹ V/m² where it is small.", "Where the asymmetry is near 1, Vzz's sign and axis say little."]}, "run_times": {"this_property": ["Our DFT code, r²SCAN single point with electric field gradients, 2 runs (8 atoms, spin-polarised): 59 s (3,456 k-points) and 91 s (6,400 k-points) on 16 vCPUs (AMD EPYC).", "Our DFT code, r²SCAN single point (8 atoms, 3,645 k-points, spin-polarised): 60 s on 16 vCPUs (AMD EPYC).", "Together these used 56 vCPU-minutes."]}}